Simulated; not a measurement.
{"formula": "Ag2ICl6", "space_group": "C2/c", "property": "electric field gradients and quadrupole couplings", "method": {"name": "r²SCAN+rVV10", "program": "dft", "known_error": "In our tests on 74 crystals, 83 quadrupole couplings of various elements lay typically 10% from the measured ones, and within 25% four times in five, though small ones can be far off."}, "notes": ["The gradients are for atoms at rest. Vzz is the tensor's principal value of largest size. A coupling is the size of eQVzz/h, for the isotope's tabulated quadrupole moment Q (Stone, IAEA, INDC(NDS)-0833, 2021). A site's number counts its element's sites in the structure's order.", "Spin–orbit coupling is left out, which can move the gradients at and beside I. In our tests it moved some heavy elements' by next to nothing, and Bi's in Bi₂Se₃ by over half."], "caution": "Some of these results are doubtful; see the notes after them.", "values": {"sites": {"Ag": {"Vzz_1e21_V_per_m2": 4.51, "asymmetry": 0.21}, "I": {"Vzz_1e21_V_per_m2": -174, "asymmetry": 0.01, "isotope": "127I", "quadrupole_coupling_size_MHz": 2895, "highest_NQR_line_MHz": 869}, "Cl1": {"Vzz_1e21_V_per_m2": 27.5, "asymmetry": 0.12, "Vzz_axis": "towards a neighbouring I", "isotope": "35Cl", "quadrupole_coupling_size_MHz": 54.2, "highest_NQR_line_MHz": 27.2}, "Cl2": {"Vzz_1e21_V_per_m2": 22.1, "asymmetry": 0.6, "Vzz_axis": "at 35° to its shortest bond (to Ag)", "isotope": "35Cl", "quadrupole_coupling_size_MHz": 43.7, "highest_NQR_line_MHz": 23.1}, "Cl3": {"Vzz_1e21_V_per_m2": -13.0, "asymmetry": 0.88, "Vzz_axis": "at 88° to its shortest bond (to Ag)", "isotope": "35Cl", "quadrupole_coupling_size_MHz": 25.6, "highest_NQR_line_MHz": 14.4}}}, "structure": {"cell": {"a": 11.445, "b": 17.313, "c": 5.073, "beta": 94.88}, "sites": [["Ag", "8f", 0.1361, 0.0792, -0.0023], ["I", "4e", 0, 0.6765, 0.25], ["Cl", "8f", 0.1142, 0.4221, 1.0115], ["Cl", "8f", 0.113, 0.2201, 0.0427], ["Cl", "8f", 0.1337, 0.0677, 0.498]], "relaxed_in": "r²SCAN+rVV10", "starting_structure": "a calculated one from the Alexandria database"}, "ground_state": {"method": "r²SCAN+rVV10", "program": "dft", "energy_above_hull_meV_per_atom": 40, "magnetic_order": "none"}, "notes_on_the_results": {"notes": ["By Löwdin's projections, Cl1's p orbital along the axis of Vzz holds 1.46 electrons, and the two across it 1.95 each on average; Cl2's p orbital along the axis of Vzz holds 1.57 electrons, and the two across it 1.93 each on average; Cl3's p orbital along the axis of Vzz holds 1.96 electrons, and the two across it 1.77 each on average. These counts move charge from anions to cations, so they compare only between sites with like neighbours, and to about 0.03 electron. In our tests such counts followed large changes of a gradient, but not always those of about 10%.", "At Ag and I, a coarser mesh of k-points may change the gradient by up to a quarter, or by 0.04 × 10²¹ V/m² where it is small.", "Where the asymmetry is near 1, Vzz's sign and axis say little.", "The remaining notes are on the crystal's structure and ground state.", "By the formula's charges, there are holes on its Ag or its anions, which r²SCAN+rVV10 may spread too far. So the real crystal may have moments or a gap, as most other salts with such holes do in our calculations."]}, "run_times": {"this_property": ["r²SCAN+rVV10 single point with electric field gradients, 2 runs (18 atoms): 23 s (200 k-points) and 49 s (396 k-points) on 16 vCPUs (Intel Xeon).", "r²SCAN+rVV10 single point (18 atoms, 200 k-points): 46 s on 16 vCPUs (Intel Xeon).", "Together these used 31 vCPU-minutes."]}}